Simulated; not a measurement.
{"formula": "Y4Te2SeS", "space_group": "P2/m", "property": "plasma frequency and Fermi velocity", "method": {"name": "r²SCAN+rVV10", "program": "The DFT code and BoltzTraP2 26.3.1", "known_error": "In our tests on 28 metals, its plasma frequencies missed the measured ones by 13% in the median and were mostly too high, most of all in the magnets Fe and FeSn, at 1.7 and 2.6 times the measured."}, "notes": ["BoltzTraP2 interpolated the bands from 2124 irreducible k-points. The sums over the Fermi surface are at 300 K, without spin–orbit coupling. The plasma frequency is Drude's, unscreened. All electrons are taken to have one mean free path λ, which isn't calculated. Correlations that make electrons heavier are left out."], "values": {"plasma_frequency_eV": 2.51, "rms_fermi_velocity_1e5_m_per_s": 4.49, "resistivity_times_mean_free_path_1e-16_ohm_m2": 38.1, "lowest_plasma_frequency_eV": 1.49, "highest_plasma_frequency_eV": 2.92, "resistivity_times_mean_free_path_along_best_axis_1e-16_ohm_m2": 29.3, "resistivity_times_mean_free_path_along_worst_axis_1e-16_ohm_m2": 90.3}, "structure": {"cell": {"a": 7.186, "b": 4.114, "c": 7.307, "beta": 108.88}, "sites": [["Y", "2m", 0.2497, 0, 0.7102], ["Y", "2n", 0.2754, 0.5, 0.294], ["Te", "1a", 0, 0, 0], ["Te", "1e", 0.5, 0.5, 0], ["Se", "1f", 0, 0.5, 0.5], ["S", "1g", 0.5, 0, 0.5]], "relaxed_in": "r²SCAN+rVV10", "starting_structure": "a calculated one from the Alexandria database"}, "ground_state": {"method": "r²SCAN+rVV10", "program": "dft", "energy_above_hull_meV_per_atom": 40, "magnetic_order": "none"}, "notes_on_the_results": {"notes": ["The plasma frequency is 2.92 eV at 2° from a, 2.85 along b and 1.49 at 2° from the normal to the ab plane, with a root mean square of 2.51. On their own k-mesh, these sums have 0.30 states per eV and atom at the Fermi level.", "The resistivity times λ is 29.3 × 10⁻¹⁶ Ω m² at 2° from a, 29.9 along b and 90.3 at 2° from the normal to the ab plane, with a harmonic mean of 38.1."]}, "run_times": {"this_property": ["r²SCAN+rVV10 single point with band energies, 7 runs (8 atoms, 240 k-points): from 13 s (bands at 113 k-points) to 41 s (bands at 2,124 k-points) on 16 vCPUs, summing to 2.2 min.", "BoltzTraP2, band interpolation and Boltzmann transport, 4 runs (8 atoms, 4 bands): from 2 s (113 irreducible k-points) to 15 s (2,124 irreducible k-points) on 4 vCPUs (AMD EPYC), summing to 24 s.", "Together these used 36 vCPU-minutes."]}}